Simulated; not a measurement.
{"formula": "IrAsP", "space_group": "P2_1/c", "property": "effective masses", "method": {"name": "r²SCAN without spin–orbit coupling or phonons, as the bare bands' conductivity masses, averaged over each edge's carriers at 300 K", "program": "The DFT code and BoltzTraP2 26.3.1", "known_error": "In our tests against HSE06 with spin–orbit coupling, r²SCAN's mean masses were 8% off for the electrons of 12 semiconductors and 13% off for the holes of nine, which were mostly too light."}, "notes": ["A carrier's mass is the harmonic mean over directions.", "The distance to the next band is the least at one k-point, among the states within 0.1 eV of the edge.", "Spin–orbit coupling on its heavy atoms can change the masses markedly.", "Spin–orbit coupling splits a degenerate valence top, and can make the holes' density-of-states mass lighter.", "Coordinates of k are in the reciprocal axes of the conventional cell."], "caution": "Some of these results are doubtful; see the notes after them.", "structure": {"cell": {"a": 5.946, "b": 5.946, "c": 6.011, "beta": 111.64}, "sites": [["Ir", "4e", 0.2178, 0.0091, 0.2059], ["As", "4e", 0.3425, 0.6208, 0.1338], ["P", "4e", 0.1586, 0.1286, 0.8184]], "relaxed_in": "r²SCAN", "starting_structure": "a calculated one, made by putting other elements into a structure from the Materials Project or the Crystallography Open Database and relaxing it with the learned potential PET-OMat"}, "values": {"electron_mass_mₑ": 1.1, "electron_masses_by_direction_mₑ": {"normal to the bc plane": 0.83, "along c": 1.4, "along b": 1.4}, "electron_density_of_states_mass_mₑ": 1.1, "effective_density_of_conduction_states_at_300_K_per_cm3": 3e+19, "conduction_bottom_at": "Γ", "distance_to_the_next_conduction_band_eV": 0.71, "hole_mass_mₑ": 0.37, "hole_masses_by_direction_mₑ": {"at 14° from [10−1]": 0.25, "along b": 0.29, "at 14° from [101]": 1.3}, "hole_density_of_states_mass_mₑ": 1.1, "effective_density_of_valence_states_at_300_K_per_cm3": 3.1e+19, "valence_top_at": "near k = (0.43, 0.49, −0.55)", "distance_to_the_next_valence_band_eV": 0.0}, "ground_state": {"method": "r²SCAN", "program": "dft", "energy_above_hull_meV_per_atom": 0, "magnetic_order": "none"}, "notes_on_the_results": {"notes": ["Two bands meet at the valence top.", "HSE06 puts the valence top at zone-boundary point k = (0.5, 0.5, −0.5), so the holes' masses may differ from these.", "The remaining notes are on the crystal's structure and ground state.", "At its size, the gap in r²SCAN is typically 20 to 40% too narrow, by our tests, and can be under half the real one."]}, "run_times": {"this_property": ["r²SCAN single point with band energies, 5 runs (12 atoms, 120 k-points): from 12 s (bands at 255 k-points) to 20 s (bands at 299 k-points) on 16 vCPUs (AMD EPYC), summing to 74 s.", "r²SCAN single point with band energies (12 atoms, 120 k-points, bands at 1 k-point): 18 s on 4 vCPUs (AMD EPYC).", "BoltzTraP2, band interpolation and Boltzmann transport (12 atoms, 4 bands, 601 irreducible k-points): 8 s on 4 vCPUs (AMD EPYC).", "Together these used 21 vCPU-minutes."]}}